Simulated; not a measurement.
{"formula": "AsS5F", "space_group": "P1", "property": "spin–orbit splittings at the band edges", "method": {"name": "r²SCAN with spin–orbit coupling", "program": "dft", "known_error": "In our tests on 11 semiconductors with no atom heavier than tellurium, r²SCAN's split-off energies were typically 5% under the measured ones (in Carrier and Wei, arXiv:cond-mat/0403409), while its gaps are usually too narrow, and its spin splittings have had only one test against measurement (Sakano et al., arXiv:1205.3005)."}, "notes": ["The bands, and so the gap, were made self-consistent with spin–orbit coupling, with no atom moved.", "Coordinates of k are in the reciprocal axes of the conventional cell.", "The remaining notes are on the crystal's structure and ground state.", "The gap in r²SCAN+rVV10 is typically 20 to 30% too narrow, by our tests."], "values": {"r²SCAN_gap_without_the_coupling_eV": 1.17, "r²SCAN_gap_with_the_coupling_eV": 1.17, "valence_top_at": "zone-boundary point k = (0.5, −0.5, 0)", "conduction_bottom_at": "zone-boundary point k = (0.5, 0, −0.5)", "valence_spin_splitting_meV": 0, "valence_spin_splitting_coefficient_α_eV_Å": 0.12, "conduction_spin_splitting_meV": 0, "conduction_spin_splitting_coefficient_α_eV_Å": "under 0.05"}, "structure": {"cell": {"a": 4.471, "b": 4.631, "c": 8.088, "alpha": 104.14, "beta": 88.26, "gamma": 100.81}, "sites": [["As", "1a", 0, 0, 0], ["S", "1a", 0.0301, 0.2191, 0.7771], ["S", "1a", 0.0584, 0.71, 0.3356], ["S", "1a", 0.3819, 0.7096, 0.5149], ["S", "1a", 0.6662, 0.4283, 0.3858], ["S", "1a", 0.7462, 0.5144, 0.869], ["F", "1a", 0.375, 0.9183, -0.0148]], "relaxed_in": "r²SCAN+rVV10", "starting_structure": "a calculated one from the Alexandria database"}, "ground_state": {"method": "r²SCAN+rVV10", "program": "dft", "energy_above_hull_meV_per_atom": 101, "magnetic_order": "none"}, "notes_on_the_results": {"notes": ["Without the coupling, neither edge is a threefold level that lies clear of the other bands, so no split-off energy is given.", "Spins at the valence edge: the band's two branches lie within 1 meV of each other. Near the zone-boundary point k = (0.5, −0.5, 0) they part by 2αk, with a linear coefficient α of 0.12 eV Å roughly along [0 1 0] and next to nothing across it. The spins keep mostly to one axis, roughly along [3 0 −1]. Their component along it makes up 98% of their squared length, with each direction of k weighted by its splitting squared. Rashba's pattern makes up 56% of the spins' squared length, with the same weights.", "Spins at the conduction edge: the band's two branches lie within 1 meV of each other. Near the zone-boundary point k = (0.5, 0, −0.5) they have no splitting that is linear in k, or one with a coefficient under 0.05 eV Å. The fit gives about 0.038, which is too small to be resolved here."]}, "run_times": {"this_property": ["r²SCAN single point, 2 runs (7 atoms): 9 s (75 k-points) and 22 s (270 k-points) on 4 vCPUs (AMD EPYC).", "r²SCAN single point with band energies (7 atoms, 75 k-points, bands at 239 k-points): 9 s on 16 vCPUs (AMD EPYC).", "r²SCAN single point with band energies (7 atoms, 75 k-points, bands at 52 k-points): 12 s on 4 vCPUs (AMD EPYC).", "r²SCAN+SOC single point with band energies (7 atoms, 75 k-points, with a search for the band edges over many further k-points): 20 s on 16 vCPUs (AMD EPYC).", "Together these used 11 vCPU-minutes."]}}